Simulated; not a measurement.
{"material": "amorphous Zn₀.₆Ti₀.₄O₁.₄ on GaN", "family": "amorphous insulators on GaN and silicon carbide", "design": {"channel": "GaN", "host": "Zn", "guest": "Ti", "share": 0.4, "nitrogen": 0}, "what": "one periodic stack of amorphous Zn₀.₆Ti₀.₄O₁.₄ and GaN(0001), with two interfaces", "formula": "Ga120Ti21Zn32H18N120O83", "method": "Quenched from the melt with the learned potential PET-MAD, and partly relaxed in r²SCAN with the channel's inner planes held. The barriers use this stack's line-up, HSE06 edges for the channel, and dielectric-dependent PBE0 edges for the vibrating glass. The channel is two mirrored halves, whose backs are capped with hydrogen and face each other across a gap.", "check_against_measurements": {"summary": "Barriers for holes were compared with 18 photoemission values from three groups, mostly of simple oxides on GaN. A change of insulator within one group's values was 0.63 eV off, against 1.03 eV for predicting no change, but among the metal oxides alone it was hardly better than predicting no change. Barriers for electrons failed the same check (1.6 eV off, no better than no change), and oxynitrides, the interface's own dipole and the other properties are unchecked.", "properties": {"barrier for holes": {"bar": "missed, with an error in a change of 0.63 eV, where 0.5 was allowed and predicting no change gives 1.03", "least_change_taken_as_resolved": "0.65 eV"}}, "failed": {"barrier for electrons": "an error in a change of 1.63 eV, against a bar of 0.50 and 1.60 for predicting no change"}}, "known_limit": "Against 12 measured cases on GaN and SiC, ten of this method's conduction edges were within about 0.8 eV, as often high as low. MgO's was about 3 eV too low, and that of an oxide of Al and Ti 1.5 eV too high. So a change in the barrier for electrons between insulators was no better than predicting none.", "caveats": ["By our own rule, a cell is partly crystallised if its cations' strongest Bragg peak is over half a perfect crystal's. Glassy ones have 0.15 to 0.4 of it, and some lie between.", "The hybrid's gaps of these glasses can miss those of real films by about 2 eV either way. Silica's is 9.9 eV against a measured 8.9 (Afanas'ev and Stesmans, 2000), and MgO's barriers on GaN are 2.3 eV for holes and 0.1 for electrons, against a measured 1.2 and 2.8 (Supardan and colleagues, 2019)."], "against_photoemission": "This very pair wasn't compared. In the check's ZnO on GaN, the barrier for holes is 0.71 eV below one group's measured value. This design may miss by another amount.", "quench_ps": 14.4, "partly_crystallised": false, "strongest_bragg_peak_of_the_cations": 0.265, "barriers_ev": {"electrons": 0.51, "holes": 1.134}, "r2scan_gap_at_one_k_point_ev": 2.303, "largest_force_left_ev_angstrom": 0.097, "structure_from_learned_potential": {"lattice_angstrom": [[9.567, 5.524, 0.0], [-9.567, 5.524, 0.0], [0.0, 0.0, 48.656]], "sites_fractional": [["Ga", 0.9998, 0.502, 0.5766], ["Ga", 0.1646, 0.8351, 0.5766], ["Ga", 0.9966, 0.0006, 0.5757], ["Ga", 0.1686, 0.3363, 0.5753], ["Ga", 0.3344, 0.6703, 0.5795], ["Ga", 0.3336, 0.1712, 0.5755], ["Ga", 0.4993, 0.4997, 0.5745], ["Ga", 0.6666, 0.8332, 0.5783], ["Ga", 0.4989, 0.004, 0.5776], ["Ga", 0.6691, 0.3369, 0.5768], ["Ga", 0.8324, 0.666, 0.5749], ["Ga", 0.8334, 0.1666, 0.5762], ["N", 0.1678, 0.6685, 0.5644], ["N", 0.3332, 0.003, 0.5637], ["N", 0.1649, 0.1676, 0.5632], ["N", 0.3336, 0.5046, 0.5633], ["N", 0.5012, 0.8369, 0.5651], ["N", 0.5019, 0.334, 0.5626], ["N", 0.6654, 0.6685, 0.5634], ["N", 0.8288, 0.9986, 0.563], ["N", 0.6664, 0.1677, 0.5639], ["N", 0.8347, 0.5011, 0.5624], ["N", 0.9981, 0.8343, 0.5628], ["N", 0.0008, 0.3348, 0.5637], ["Ga", 0.1673, 0.6669, 0.524], ["Ga", 0.3336, 0.0002, 0.5235], ["Ga", 0.1663, 0.1665, 0.523], ["Ga", 0.3333, 0.5015, 0.5233], ["Ga", 0.5003, 0.8337, 0.5243], ["Ga", 0.5008, 0.3332, 0.5229], ["Ga", 0.6668, 0.6677, 0.5232], ["Ga", 0.8322, 0.9993, 0.5233], ["Ga", 0.6663, 0.1665, 0.5237], ["Ga", 0.8336, 0.4998, 0.5229], ["Ga", 0.0001, 0.8335, 0.5231], ["Ga", 0.9998, 0.3335, 0.5233], ["N", 0.0, 0.5, 0.5101], ["N", 0.1667, 0.8333, 0.5101], ["N", 0.0, 0.0, 0.5101], ["N", 0.1667, 0.3333, 0.5101], ["N", 0.3333, 0.6667, 0.5101], ["N", 0.3333, 0.1667, 0.5101], ["N", 0.5, 0.5, 0.5101], ["N", 0.6667, 0.8333, 0.5101], ["N", 0.5, 0.0, 0.5101], ["N", 0.6667, 0.3333, 0.5101], ["N", 0.8333, 0.6667, 0.5101], ["N", 0.8333, 0.1667, 0.5101], ["Ga", 0.0, 0.5, 0.4699], ["Ga", 0.1667, 0.8333, 0.4699], ["Ga", 0.0, 0.0, 0.4699], ["Ga", 0.1667, 0.3333, 0.4699], ["Ga", 0.3333, 0.6667, 0.4699], ["Ga", 0.3333, 0.1667, 0.4699], ["Ga", 0.5, 0.5, 0.4699], ["Ga", 0.6667, 0.8333, 0.4699], ["Ga", 0.5, 0.0, 0.4699], ["Ga", 0.6667, 0.3333, 0.4699], ["Ga", 0.8333, 0.6667, 0.4699], ["Ga", 0.8333, 0.1667, 0.4699], ["N", 0.1667, 0.6667, 0.4567], ["N", 0.3333, 1.0, 0.4567], ["N", 0.1667, 0.1667, 0.4567], ["N", 0.3333, 0.5, 0.4567], ["N", 0.5, 0.8333, 0.4567], ["N", 0.5, 0.3333, 0.4567], ["N", 0.6667, 0.6667, 0.4567], ["N", 0.8333, 1.0, 0.4567], ["N", 0.6667, 0.1667, 0.4567], ["N", 0.8333, 0.5, 0.4567], ["N", 0.0, 0.8333, 0.4567], ["N", 1.0, 0.3333, 0.4567], ["Ga", 0.1667, 0.6667, 0.4165], ["Ga", 0.3333, 1.0, 0.4165], ["Ga", 0.1667, 0.1667, 0.4165], ["Ga", 0.3333, 0.5, 0.4165], ["Ga", 0.5, 0.8333, 0.4165], ["Ga", 0.5, 0.3333, 0.4165], ["Ga", 0.6667, 0.6667, 0.4165], ["Ga", 0.8333, 1.0, 0.4165], ["Ga", 0.6667, 0.1667, 0.4165], ["Ga", 0.8333, 0.5, 0.4165], ["Ga", 0.0, 0.8333, 0.4165], ["Ga", 1.0, 0.3333, 0.4165], ["N", 0.0, 0.5, 0.4034], ["N", 0.1667, 0.8333, 0.4034], ["N", 0.0, 0.0, 0.4034], ["N", 0.1667, 0.3333, 0.4034], ["N", 0.3333, 0.6667, 0.4034], ["N", 0.3333, 0.1667, 0.4034], ["N", 0.5, 0.5, 0.4034], ["N", 0.6667, 0.8333, 0.4034], ["N", 0.5, 0.0, 0.4034], ["N", 0.6667, 0.3333, 0.4034], ["N", 0.8333, 0.6667, 0.4034], ["N", 0.8333, 0.1667, 0.4034], ["Ga", 0.0, 0.5, 0.3631], ["Ga", 0.1667, 0.8333, 0.3631], ["Ga", 0.0, 0.0, 0.3631], ["Ga", 0.1667, 0.3333, 0.3631], ["Ga", 0.3333, 0.6667, 0.3631], ["Ga", 0.3333, 0.1667, 0.3631], ["Ga", 0.5, 0.5, 0.3631], ["Ga", 0.6667, 0.8333, 0.3631], ["Ga", 0.5, 0.0, 0.3631], ["Ga", 0.6667, 0.3333, 0.3631], ["Ga", 0.8333, 0.6667, 0.3631], ["Ga", 0.8333, 0.1667, 0.3631], ["N", 0.1667, 0.6667, 0.35], ["N", 0.3333, 1.0, 0.35], ["N", 0.1667, 0.1667, 0.35], ["N", 0.3333, 0.5, 0.35], ["N", 0.5, 0.8333, 0.35], ["N", 0.5, 0.3333, 0.35], ["N", 0.6667, 0.6667, 0.35], ["N", 0.8333, 1.0, 0.35], ["N", 0.6667, 0.1667, 0.35], ["N", 0.8333, 0.5, 0.35], ["N", 0.0, 0.8333, 0.35], ["N", 1.0, 0.3333, 0.35], ["H", 0.3333, 1.0, 0.329], ["H", 0.1667, 0.1667, 0.329], ["H", 0.3333, 0.5, 0.329], ["H", 0.5, 0.8333, 0.329], ["H", 0.6667, 0.6667, 0.329], ["H", 0.6667, 0.1667, 0.329], ["H", 0.8333, 0.5, 0.329], ["H", 0.0, 0.8333, 0.329], ["H", 1.0, 0.3333, 0.329], ["Ga", 0.9969, 0.4963, 0.9994], ["Ga", 0.1629, 0.8265, 0.9999], ["Ga", 0.0021, 0.9956, 0.9998], ["Ga", 0.1676, 0.3286, 0.0013], ["Ga", 0.3374, 0.6645, 0.9967], ["Ga", 0.3311, 0.1625, 0.0007], ["Ga", 0.4982, 0.4943, 0.0013], ["Ga", 0.6668, 0.8306, 0.0007], ["Ga", 0.4999, 0.9959, 0.0001], ["Ga", 0.664, 0.3273, 0.9993], ["Ga", 0.8337, 0.6619, 0.9998], ["Ga", 0.8326, 0.1613, 0.0005], ["N", 0.1687, 0.6616, 0.012], ["N", 0.3322, 0.9948, 0.0127], ["N", 0.166, 0.1618, 0.0144], ["N", 0.3327, 0.499, 0.0131], ["N", 0.4992, 0.8299, 0.0132], ["N", 0.4991, 0.3288, 0.0136], ["N", 0.6661, 0.663, 0.0126], ["N", 0.8352, 0.9963, 0.0132], ["N", 0.6666, 0.1617, 0.0134], ["N", 0.8291, 0.4935, 0.0135], ["N", 0.9989, 0.8291, 0.0136], ["N", 0.999, 0.3295, 0.0124], ["Ga", 0.1676, 0.6659, 0.0524], ["Ga", 0.3331, 0.9991, 0.053], ["Ga", 0.1666, 0.1658, 0.0538], ["Ga", 0.3333, 0.5009, 0.0531], ["Ga", 0.4992, 0.8324, 0.0531], ["Ga", 0.5003, 0.3327, 0.0534], ["Ga", 0.6672, 0.6664, 0.0531], ["Ga", 0.834, 0.9997, 0.0532], ["Ga", 0.6666, 0.1661, 0.0533], ["Ga", 0.8326, 0.499, 0.0531], ["Ga", 0.0, 0.8331, 0.0533], ["Ga", 0.9998, 0.3332, 0.053], ["N", 0.0, 0.5, 0.0665], ["N", 0.1667, 0.8333, 0.0665], ["N", 0.0, 0.0, 0.0665], ["N", 0.1667, 0.3333, 0.0665], ["N", 0.3333, 0.6667, 0.0665], ["N", 0.3333, 0.1667, 0.0665], ["N", 0.5, 0.5, 0.0665], ["N", 0.6667, 0.8333, 0.0665], ["N", 0.5, 0.0, 0.0665], ["N", 0.6667, 0.3333, 0.0665], ["N", 0.8333, 0.6667, 0.0665], ["N", 0.8333, 0.1667, 0.0665], ["Ga", 0.0, 0.5, 0.1068], ["Ga", 0.1667, 0.8333, 0.1068], ["Ga", 0.0, 0.0, 0.1068], ["Ga", 0.1667, 0.3333, 0.1068], ["Ga", 0.3333, 0.6667, 0.1068], ["Ga", 0.3333, 0.1667, 0.1068], ["Ga", 0.5, 0.5, 0.1068], ["Ga", 0.6667, 0.8333, 0.1068], ["Ga", 0.5, 0.0, 0.1068], ["Ga", 0.6667, 0.3333, 0.1068], ["Ga", 0.8333, 0.6667, 0.1068], ["Ga", 0.8333, 0.1667, 0.1068], ["N", 0.1667, 0.6667, 0.1199], ["N", 0.3333, 1.0, 0.1199], ["N", 0.1667, 0.1667, 0.1199], ["N", 0.3333, 0.5, 0.1199], ["N", 0.5, 0.8333, 0.1199], ["N", 0.5, 0.3333, 0.1199], ["N", 0.6667, 0.6667, 0.1199], ["N", 0.8333, 1.0, 0.1199], ["N", 0.6667, 0.1667, 0.1199], ["N", 0.8333, 0.5, 0.1199], ["N", 0.0, 0.8333, 0.1199], ["N", 1.0, 0.3333, 0.1199], ["Ga", 0.1667, 0.6667, 0.1601], ["Ga", 0.3333, 1.0, 0.1601], ["Ga", 0.1667, 0.1667, 0.1601], ["Ga", 0.3333, 0.5, 0.1601], ["Ga", 0.5, 0.8333, 0.1601], ["Ga", 0.5, 0.3333, 0.1601], ["Ga", 0.6667, 0.6667, 0.1601], ["Ga", 0.8333, 1.0, 0.1601], ["Ga", 0.6667, 0.1667, 0.1601], ["Ga", 0.8333, 0.5, 0.1601], ["Ga", 0.0, 0.8333, 0.1601], ["Ga", 1.0, 0.3333, 0.1601], ["N", 0.0, 0.5, 0.1733], ["N", 0.1667, 0.8333, 0.1733], ["N", 0.0, 0.0, 0.1733], ["N", 0.1667, 0.3333, 0.1733], ["N", 0.3333, 0.6667, 0.1733], ["N", 0.3333, 0.1667, 0.1733], ["N", 0.5, 0.5, 0.1733], ["N", 0.6667, 0.8333, 0.1733], ["N", 0.5, 0.0, 0.1733], ["N", 0.6667, 0.3333, 0.1733], ["N", 0.8333, 0.6667, 0.1733], ["N", 0.8333, 0.1667, 0.1733], ["Ga", 0.0, 0.5, 0.2135], ["Ga", 0.1667, 0.8333, 0.2135], ["Ga", 0.0, 0.0, 0.2135], ["Ga", 0.1667, 0.3333, 0.2135], ["Ga", 0.3333, 0.6667, 0.2135], ["Ga", 0.3333, 0.1667, 0.2135], ["Ga", 0.5, 0.5, 0.2135], ["Ga", 0.6667, 0.8333, 0.2135], ["Ga", 0.5, 0.0, 0.2135], ["Ga", 0.6667, 0.3333, 0.2135], ["Ga", 0.8333, 0.6667, 0.2135], ["Ga", 0.8333, 0.1667, 0.2135], ["N", 0.1667, 0.6667, 0.2267], ["N", 0.3333, 1.0, 0.2267], ["N", 0.1667, 0.1667, 0.2267], ["N", 0.3333, 0.5, 0.2267], ["N", 0.5, 0.8333, 0.2267], ["N", 0.5, 0.3333, 0.2267], ["N", 0.6667, 0.6667, 0.2267], ["N", 0.8333, 1.0, 0.2267], ["N", 0.6667, 0.1667, 0.2267], ["N", 0.8333, 0.5, 0.2267], ["N", 0.0, 0.8333, 0.2267], ["N", 1.0, 0.3333, 0.2267], ["H", 0.3333, 1.0, 0.2476], ["H", 0.1667, 0.1667, 0.2476], ["H", 0.3333, 0.5, 0.2476], ["H", 0.5, 0.8333, 0.2476], ["H", 0.6667, 0.6667, 0.2476], ["H", 0.6667, 0.1667, 0.2476], ["H", 0.8333, 0.5, 0.2476], ["H", 0.0, 0.8333, 0.2476], ["H", 1.0, 0.3333, 0.2476], ["O", 0.2356, 0.2144, 0.8604], ["O", 0.0093, 0.0737, 0.7079], ["O", 0.0959, 0.9695, 0.7529], ["O", 0.3419, 0.0014, 0.8237], ["Ti", 0.667, 0.9924, 0.9449], ["O", 0.3535, 0.6931, 0.6167], ["Zn", 0.4595, 0.8029, 0.7052], ["O", 0.6335, 0.1685, 0.9165], ["O", 0.2408, 0.4482, 0.8202], ["O", 0.1932, 0.334, 0.7108], ["Ti", 0.5625, 0.5274, 0.8348], ["Zn", 0.6302, 0.2115, 0.8776], ["O", 0.1466, 0.629, 0.9197], ["O", 0.697, 0.3465, 0.614], ["Ti", 0.1222, 0.6451, 0.7738], ["Zn", 0.925, 0.4324, 0.7232], ["Zn", 0.821, 0.3305, 0.9386], ["O", 0.8803, 0.2533, 0.7058], ["Zn", 0.8164, 0.8073, 0.9087], ["O", 0.2847, 0.1155, 0.7219], ["O", 0.8483, 0.6577, 0.9626], ["O", 0.6405, 0.2871, 0.9625], ["Ti", 0.1411, 0.1518, 0.7373], ["O", 0.2573, 0.3399, 0.7579], ["O", 0.463, 0.2994, 0.9203], ["Ti", 0.3361, 0.3476, 0.6314], ["O", 0.6791, 0.9345, 0.7162], ["Ti", 0.3358, 0.3352, 0.9436], ["O", 0.9725, 0.4948, 0.9624], ["O", 0.8051, 0.3661, 0.6608], ["O", 0.1681, 0.6843, 0.8121], ["O", 0.1424, 0.4437, 0.8747], ["Ti", 0.1428, 0.9719, 0.9376], ["O", 0.5146, 0.4034, 0.7002], ["O", 0.1083, 0.4293, 0.6661], ["O", 0.837, 0.5001, 0.9169], ["O", 0.2993, 0.4375, 0.9178], ["Zn", 0.2734, 0.5931, 0.6505], ["O", 0.6948, 0.9475, 0.9118], ["O", 0.9662, 0.9867, 0.6128], ["O", 0.178, 0.3071, 0.964], ["Ti", 0.9628, 0.6346, 0.9399], ["Zn", 0.8811, 0.8245, 0.8439], ["O", 0.4133, 0.5259, 0.6584], ["O", 0.8814, 0.9371, 0.8765], ["Zn", 0.6626, 0.485, 0.9054], ["O", 0.4553, 0.354, 0.8156], ["O", 0.2946, 0.266, 0.6667], ["O", 0.0213, 0.0054, 0.9621], ["O", 0.8246, 0.6501, 0.6129], ["Ti", 0.3788, 0.4357, 0.6908], ["Zn", 0.3193, 0.0204, 0.629], ["Ti", 0.1563, 0.8479, 0.8227], ["O", 0.8426, 0.1624, 0.6144], ["O", 0.9538, 0.613, 0.7653], ["O", 0.0028, 0.8224, 0.9188], ["O", 0.5941, 0.3582, 0.8711], ["Zn", 0.0767, 0.0297, 0.6727], ["Zn", 0.69, 0.098, 0.6922], ["O", 0.4936, 0.4834, 0.6124], ["O", 0.8434, 0.7847, 0.718], ["O", 0.4326, 0.4961, 0.8636], ["O", 0.0875, 0.8833, 0.8535], ["Zn", 0.8985, 0.7415, 0.7551], ["Zn", 0.0136, 0.1675, 0.9427], ["Ti", 0.2302, 0.9272, 0.7332], ["Ti", 0.6764, 0.3968, 0.6851], ["Ti", 0.247, 0.3966, 0.8551], ["O", 0.4931, 0.022, 0.6164], ["O", 0.1156, 0.8017, 0.7098], ["O", 0.3352, 0.1955, 0.6139], ["Ti", 0.8338, 0.9834, 0.6381], ["O", 0.8598, 0.9496, 0.816], ["O", 0.9889, 0.4893, 0.6149], ["O", 0.3898, 0.5926, 0.7147], ["O", 0.8829, 0.8768, 0.6598], ["O", 0.9906, 0.6762, 0.6586], ["Ti", 0.489, 0.1544, 0.9386], ["O", 0.1492, 0.1171, 0.9161], ["O", 0.4733, 0.4783, 0.9633], ["O", 0.232, 0.9942, 0.6655], ["O", 0.0279, 0.8473, 0.8001], ["O", 0.6723, 0.8233, 0.6179], ["O", 0.3674, 0.6834, 0.9589], ["Ti", 0.8329, 0.9345, 0.7305], ["Ti", 0.1444, 0.4664, 0.9128], ["Zn", 0.0088, 0.3291, 0.6306], ["O", 0.661, 0.8417, 0.9625], ["O", 0.9804, 0.1495, 0.6585], ["O", 0.1597, 0.1366, 0.8032], ["Zn", 0.3828, 0.1525, 0.6868], ["O", 0.575, 0.1952, 0.6863], ["Zn", 0.9846, 0.8188, 0.6305], ["O", 0.1597, 0.8596, 0.6135], ["Zn", 0.3588, 0.6484, 0.8083], ["O", 0.3233, 0.9909, 0.9253], ["O", 0.5194, 0.8782, 0.7984], ["Zn", 0.523, 0.6558, 0.9419], ["O", 0.6456, 0.0743, 0.856], ["O", 0.9848, 0.3093, 0.9219], ["O", 0.1862, 0.3465, 0.6142], ["O", 0.7025, 0.5292, 0.6588], ["O", 0.092, 0.4976, 0.7432], ["O", 0.536, 0.6495, 0.8132], ["O", 0.6789, 0.0117, 0.6558], ["Zn", 0.5154, 0.9946, 0.8272], ["Zn", 0.2931, 0.3399, 0.7957], ["Zn", 0.3211, 0.1641, 0.8279], ["O", 0.6449, 0.6446, 0.9146], ["Zn", 0.7491, 0.0027, 0.8742], ["O", 0.3308, 0.1646, 0.9626], ["Ti", 0.2593, 0.4955, 0.742], ["O", 0.5091, 0.9965, 0.961], ["O", 0.7955, 0.8432, 0.7658], ["O", 0.3165, 0.6348, 0.7687], ["Zn", 0.682, 0.1768, 0.6326], ["Zn", 0.1879, 0.794, 0.6715], ["O", 0.1464, 0.8158, 0.962], ["O", 0.8117, 0.4993, 0.7102], ["Zn", 0.6769, 0.831, 0.7985], ["O", 0.2266, 0.8288, 0.7665], ["Ti", 0.9969, 0.9985, 0.7893], ["Ti", 0.0312, 0.27, 0.6875], ["Zn", 0.4062, 0.3034, 0.8831], ["Zn", 0.4979, 0.8613, 0.6369], ["Zn", 0.4315, 0.8671, 0.7644], ["Ti", 0.8489, 0.5027, 0.6357], ["O", 0.9764, 0.103, 0.7581], ["O", 0.8244, 0.1395, 0.9615], ["O", 0.4044, 0.9167, 0.7283], ["O", 0.7412, 0.6338, 0.8415], ["Zn", 0.0902, 0.0327, 0.8793], ["Zn", 0.2916, 0.7937, 0.9411], ["Zn", 0.9032, 0.6988, 0.6914], ["Zn", 0.6509, 0.6348, 0.6322], ["O", 0.3581, 0.7788, 0.6704]]}, "structure_after_r2scan": {"lattice_angstrom": [[9.567, 5.524, 0.0], [-9.567, 5.524, 0.0], [0.0, 0.0, 48.656]], "sites_fractional": [["Ga", 0.0025, 0.5033, 0.5765], ["Ga", 0.1682, 0.8378, 0.5767], ["Ga", 0.9987, 0.0027, 0.5757], ["Ga", 0.1698, 0.3375, 0.5749], ["Ga", 0.3372, 0.6722, 0.5799], ["Ga", 0.3356, 0.1724, 0.5758], ["Ga", 0.5005, 0.5002, 0.5748], ["Ga", 0.6691, 0.834, 0.5786], ["Ga", 0.5019, 0.0059, 0.5779], ["Ga", 0.6714, 0.3389, 0.5773], ["Ga", 0.8347, 0.667, 0.5749], ["Ga", 0.835, 0.1676, 0.5764], ["N", 0.1705, 0.6704, 0.5645], ["N", 0.3364, 0.0052, 0.5637], ["N", 0.1673, 0.1691, 0.5631], ["N", 0.3355, 0.5062, 0.5634], ["N", 0.5037, 0.8383, 0.5653], ["N", 0.5039, 0.3352, 0.5628], ["N", 0.6674, 0.669, 0.5636], ["N", 0.8305, 0.9999, 0.5631], ["N", 0.6687, 0.1699, 0.5641], ["N", 0.8371, 0.5023, 0.5626], ["N", 0.0004, 0.836, 0.563], ["N", 0.0019, 0.3358, 0.5636], ["Ga", 0.1678, 0.6672, 0.524], ["Ga", 0.3342, 0.0007, 0.5235], ["Ga", 0.1667, 0.1667, 0.523], ["Ga", 0.3337, 0.5018, 0.5234], ["Ga", 0.5006, 0.834, 0.5245], ["Ga", 0.501, 0.3333, 0.523], ["Ga", 0.667, 0.6678, 0.5233], ["Ga", 0.8322, 0.9995, 0.5234], ["Ga", 0.6665, 0.1669, 0.5238], ["Ga", 0.8337, 0.4999, 0.523], ["Ga", 0.0003, 0.8337, 0.5232], ["Ga", 0.9999, 0.3336, 0.5233], ["N", 0.0, 0.5, 0.5101], ["N", 0.1667, 0.8333, 0.5101], ["N", 0.0, 0.0, 0.5101], ["N", 0.1667, 0.3333, 0.5101], ["N", 0.3333, 0.6667, 0.5101], ["N", 0.3333, 0.1667, 0.5101], ["N", 0.5, 0.5, 0.5101], ["N", 0.6667, 0.8333, 0.5101], ["N", 0.5, 0.0, 0.5101], ["N", 0.6667, 0.3333, 0.5101], ["N", 0.8333, 0.6667, 0.5101], ["N", 0.8333, 0.1667, 0.5101], ["Ga", 0.0, 0.5, 0.4699], ["Ga", 0.1667, 0.8333, 0.4699], ["Ga", 0.0, 0.0, 0.4699], ["Ga", 0.1667, 0.3333, 0.4699], ["Ga", 0.3333, 0.6667, 0.4699], ["Ga", 0.3333, 0.1667, 0.4699], ["Ga", 0.5, 0.5, 0.4699], ["Ga", 0.6667, 0.8333, 0.4699], ["Ga", 0.5, 0.0, 0.4699], ["Ga", 0.6667, 0.3333, 0.4699], ["Ga", 0.8333, 0.6667, 0.4699], ["Ga", 0.8333, 0.1667, 0.4699], ["N", 0.1667, 0.6667, 0.4567], ["N", 0.3333, 1.0, 0.4567], ["N", 0.1667, 0.1667, 0.4567], ["N", 0.3333, 0.5, 0.4567], ["N", 0.5, 0.8333, 0.4567], ["N", 0.5, 0.3333, 0.4567], ["N", 0.6667, 0.6667, 0.4567], ["N", 0.8333, 1.0, 0.4567], ["N", 0.6667, 0.1667, 0.4567], ["N", 0.8333, 0.5, 0.4567], ["N", 0.0, 0.8333, 0.4567], ["N", 1.0, 0.3333, 0.4567], ["Ga", 0.1667, 0.6667, 0.4165], ["Ga", 0.3333, 1.0, 0.4165], ["Ga", 0.1667, 0.1667, 0.4165], ["Ga", 0.3333, 0.5, 0.4165], ["Ga", 0.5, 0.8333, 0.4165], ["Ga", 0.5, 0.3333, 0.4165], ["Ga", 0.6667, 0.6667, 0.4165], ["Ga", 0.8333, 1.0, 0.4165], ["Ga", 0.6667, 0.1667, 0.4165], ["Ga", 0.8333, 0.5, 0.4165], ["Ga", 0.0, 0.8333, 0.4165], ["Ga", 1.0, 0.3333, 0.4165], ["N", 0.0, 0.5, 0.4034], ["N", 0.1667, 0.8333, 0.4034], ["N", 0.0, 0.0, 0.4034], ["N", 0.1667, 0.3333, 0.4034], ["N", 0.3333, 0.6667, 0.4034], ["N", 0.3333, 0.1667, 0.4034], ["N", 0.5, 0.5, 0.4034], ["N", 0.6667, 0.8333, 0.4034], ["N", 0.5, 0.0, 0.4034], ["N", 0.6667, 0.3333, 0.4034], ["N", 0.8333, 0.6667, 0.4034], ["N", 0.8333, 0.1667, 0.4034], ["Ga", 0.0, 0.5, 0.3631], ["Ga", 0.1667, 0.8333, 0.3631], ["Ga", 0.0, 0.0, 0.3631], ["Ga", 0.1667, 0.3333, 0.3631], ["Ga", 0.3333, 0.6667, 0.3631], ["Ga", 0.3333, 0.1667, 0.3631], ["Ga", 0.5, 0.5, 0.3631], ["Ga", 0.6667, 0.8333, 0.3631], ["Ga", 0.5, 0.0, 0.3631], ["Ga", 0.6667, 0.3333, 0.3631], ["Ga", 0.8333, 0.6667, 0.3631], ["Ga", 0.8333, 0.1667, 0.3631], ["N", 0.1667, 0.6667, 0.35], ["N", 0.3333, 1.0, 0.35], ["N", 0.1667, 0.1667, 0.35], ["N", 0.3333, 0.5, 0.35], ["N", 0.5, 0.8333, 0.35], ["N", 0.5, 0.3333, 0.35], ["N", 0.6667, 0.6667, 0.35], ["N", 0.8333, 1.0, 0.35], ["N", 0.6667, 0.1667, 0.35], ["N", 0.8333, 0.5, 0.35], ["N", 0.0, 0.8333, 0.35], ["N", 1.0, 0.3333, 0.35], ["H", 0.3333, 1.0, 0.329], ["H", 0.1667, 0.1667, 0.329], ["H", 0.3333, 0.5, 0.329], ["H", 0.5, 0.8333, 0.329], ["H", 0.6667, 0.6667, 0.329], ["H", 0.6667, 0.1667, 0.329], ["H", 0.8333, 0.5, 0.329], ["H", 0.0, 0.8333, 0.329], ["H", 1.0, 0.3333, 0.329], ["Ga", 0.9959, 0.4983, 0.9994], ["Ga", 0.1613, 0.8276, 0.9998], ["Ga", 0.001, 0.997, 0.9996], ["Ga", 0.1666, 0.3295, 0.0011], ["Ga", 0.336, 0.6663, 0.9972], ["Ga", 0.3302, 0.164, 0.0007], ["Ga", 0.4968, 0.4958, 0.0014], ["Ga", 0.6654, 0.8336, 0.0006], ["Ga", 0.4989, 0.9969, 0.0002], ["Ga", 0.6627, 0.3282, 0.9993], ["Ga", 0.8317, 0.6628, 1.0], ["Ga", 0.8316, 0.1633, 0.0008], ["N", 0.1674, 0.6632, 0.012], ["N", 0.3309, 0.9959, 0.0125], ["N", 0.165, 0.1628, 0.0143], ["N", 0.3313, 0.4999, 0.0131], ["N", 0.4981, 0.8313, 0.0134], ["N", 0.4983, 0.3303, 0.0135], ["N", 0.6647, 0.6652, 0.0124], ["N", 0.8347, 0.9981, 0.0131], ["N", 0.6656, 0.1631, 0.0135], ["N", 0.828, 0.4947, 0.0134], ["N", 0.9975, 0.8301, 0.0135], ["N", 0.9987, 0.3315, 0.0123], ["Ga", 0.1674, 0.6662, 0.0525], ["Ga", 0.333, 0.9993, 0.053], ["Ga", 0.1664, 0.1659, 0.0537], ["Ga", 0.3329, 0.5009, 0.0531], ["Ga", 0.4991, 0.8328, 0.0532], ["Ga", 0.5002, 0.3329, 0.0534], ["Ga", 0.6669, 0.6667, 0.0531], ["Ga", 0.834, 0.9998, 0.0532], ["Ga", 0.6664, 0.1664, 0.0533], ["Ga", 0.8324, 0.4991, 0.0531], ["Ga", 0.9999, 0.8332, 0.0533], ["Ga", 0.9999, 0.3335, 0.053], ["N", 0.0, 0.5, 0.0665], ["N", 0.1667, 0.8333, 0.0665], ["N", 0.0, 0.0, 0.0665], ["N", 0.1667, 0.3333, 0.0665], ["N", 0.3333, 0.6667, 0.0665], ["N", 0.3333, 0.1667, 0.0665], ["N", 0.5, 0.5, 0.0665], ["N", 0.6667, 0.8333, 0.0665], ["N", 0.5, 0.0, 0.0665], ["N", 0.6667, 0.3333, 0.0665], ["N", 0.8333, 0.6667, 0.0665], ["N", 0.8333, 0.1667, 0.0665], ["Ga", 0.0, 0.5, 0.1068], ["Ga", 0.1667, 0.8333, 0.1068], ["Ga", 0.0, 0.0, 0.1068], ["Ga", 0.1667, 0.3333, 0.1068], ["Ga", 0.3333, 0.6667, 0.1068], ["Ga", 0.3333, 0.1667, 0.1068], ["Ga", 0.5, 0.5, 0.1068], ["Ga", 0.6667, 0.8333, 0.1068], ["Ga", 0.5, 0.0, 0.1068], ["Ga", 0.6667, 0.3333, 0.1068], ["Ga", 0.8333, 0.6667, 0.1068], ["Ga", 0.8333, 0.1667, 0.1068], ["N", 0.1667, 0.6667, 0.1199], ["N", 0.3333, 1.0, 0.1199], ["N", 0.1667, 0.1667, 0.1199], ["N", 0.3333, 0.5, 0.1199], ["N", 0.5, 0.8333, 0.1199], ["N", 0.5, 0.3333, 0.1199], ["N", 0.6667, 0.6667, 0.1199], ["N", 0.8333, 1.0, 0.1199], ["N", 0.6667, 0.1667, 0.1199], ["N", 0.8333, 0.5, 0.1199], ["N", 0.0, 0.8333, 0.1199], ["N", 1.0, 0.3333, 0.1199], ["Ga", 0.1667, 0.6667, 0.1601], ["Ga", 0.3333, 1.0, 0.1601], ["Ga", 0.1667, 0.1667, 0.1601], ["Ga", 0.3333, 0.5, 0.1601], ["Ga", 0.5, 0.8333, 0.1601], ["Ga", 0.5, 0.3333, 0.1601], ["Ga", 0.6667, 0.6667, 0.1601], ["Ga", 0.8333, 1.0, 0.1601], ["Ga", 0.6667, 0.1667, 0.1601], ["Ga", 0.8333, 0.5, 0.1601], ["Ga", 0.0, 0.8333, 0.1601], ["Ga", 1.0, 0.3333, 0.1601], ["N", 0.0, 0.5, 0.1733], ["N", 0.1667, 0.8333, 0.1733], ["N", 0.0, 0.0, 0.1733], ["N", 0.1667, 0.3333, 0.1733], ["N", 0.3333, 0.6667, 0.1733], ["N", 0.3333, 0.1667, 0.1733], ["N", 0.5, 0.5, 0.1733], ["N", 0.6667, 0.8333, 0.1733], ["N", 0.5, 0.0, 0.1733], ["N", 0.6667, 0.3333, 0.1733], ["N", 0.8333, 0.6667, 0.1733], ["N", 0.8333, 0.1667, 0.1733], ["Ga", 0.0, 0.5, 0.2135], ["Ga", 0.1667, 0.8333, 0.2135], ["Ga", 0.0, 0.0, 0.2135], ["Ga", 0.1667, 0.3333, 0.2135], ["Ga", 0.3333, 0.6667, 0.2135], ["Ga", 0.3333, 0.1667, 0.2135], ["Ga", 0.5, 0.5, 0.2135], ["Ga", 0.6667, 0.8333, 0.2135], ["Ga", 0.5, 0.0, 0.2135], ["Ga", 0.6667, 0.3333, 0.2135], ["Ga", 0.8333, 0.6667, 0.2135], ["Ga", 0.8333, 0.1667, 0.2135], ["N", 0.1667, 0.6667, 0.2267], ["N", 0.3333, 1.0, 0.2267], ["N", 0.1667, 0.1667, 0.2267], ["N", 0.3333, 0.5, 0.2267], ["N", 0.5, 0.8333, 0.2267], ["N", 0.5, 0.3333, 0.2267], ["N", 0.6667, 0.6667, 0.2267], ["N", 0.8333, 1.0, 0.2267], ["N", 0.6667, 0.1667, 0.2267], ["N", 0.8333, 0.5, 0.2267], ["N", 0.0, 0.8333, 0.2267], ["N", 1.0, 0.3333, 0.2267], ["H", 0.3333, 1.0, 0.2476], ["H", 0.1667, 0.1667, 0.2476], ["H", 0.3333, 0.5, 0.2476], ["H", 0.5, 0.8333, 0.2476], ["H", 0.6667, 0.6667, 0.2476], ["H", 0.6667, 0.1667, 0.2476], ["H", 0.8333, 0.5, 0.2476], ["H", 0.0, 0.8333, 0.2476], ["H", 1.0, 0.3333, 0.2476], ["O", 0.2351, 0.2039, 0.8598], ["O", 0.0173, 0.0722, 0.7075], ["O", 0.0913, 0.9539, 0.7522], ["O", 0.3375, 0.9754, 0.8239], ["Ti", 0.669, 0.0026, 0.9441], ["O", 0.3573, 0.6953, 0.6172], ["Zn", 0.4598, 0.7959, 0.7067], ["O", 0.6285, 0.157, 0.9171], ["O", 0.2541, 0.4374, 0.8185], ["O", 0.1939, 0.3281, 0.7122], ["Ti", 0.5756, 0.4993, 0.8372], ["Zn", 0.6279, 0.2045, 0.8782], ["O", 0.1467, 0.6271, 0.9183], ["O", 0.7005, 0.3527, 0.6145], ["Ti", 0.1239, 0.6311, 0.7749], ["Zn", 0.9246, 0.4411, 0.7279], ["Zn", 0.8224, 0.3332, 0.9388], ["O", 0.8855, 0.2562, 0.7068], ["Zn", 0.8091, 0.8136, 0.9097], ["O", 0.2936, 0.1076, 0.7247], ["O", 0.8407, 0.6573, 0.9627], ["O", 0.6385, 0.2886, 0.9622], ["Ti", 0.1447, 0.143, 0.7375], ["O", 0.2663, 0.3293, 0.7584], ["O", 0.463, 0.3008, 0.9203], ["Ti", 0.3306, 0.3463, 0.6311], ["O", 0.6876, 0.9302, 0.7156], ["Ti", 0.3349, 0.3382, 0.9437], ["O", 0.9703, 0.4986, 0.9623], ["O", 0.8105, 0.3707, 0.6603], ["O", 0.1244, 0.6542, 0.8123], ["O", 0.1482, 0.4402, 0.8726], ["Ti", 0.1363, 0.9691, 0.9371], ["O", 0.4965, 0.3692, 0.6956], ["O", 0.1128, 0.4317, 0.667], ["O", 0.8284, 0.4972, 0.9173], ["O", 0.2963, 0.4371, 0.9177], ["Zn", 0.2771, 0.5948, 0.6511], ["O", 0.7188, 0.9571, 0.9127], ["O", 0.9717, 0.9934, 0.6129], ["O", 0.1757, 0.3053, 0.9638], ["Ti", 0.9541, 0.6343, 0.9401], ["Zn", 0.8781, 0.8093, 0.8442], ["O", 0.4126, 0.5202, 0.6583], ["O", 0.879, 0.9295, 0.8754], ["Zn", 0.6543, 0.4851, 0.9065], ["O", 0.4608, 0.328, 0.8169], ["O", 0.2603, 0.2608, 0.6653], ["O", 0.0187, 0.0059, 0.9618], ["O", 0.8313, 0.6531, 0.613], ["Ti", 0.371, 0.4241, 0.69], ["Zn", 0.3276, 0.0252, 0.63], ["Ti", 0.1451, 0.83, 0.8206], ["O", 0.8435, 0.1648, 0.6146], ["O", 0.9596, 0.5975, 0.7603], ["O", 0.9949, 0.8181, 0.9189], ["O", 0.5895, 0.3503, 0.8706], ["Zn", 0.0971, 0.0485, 0.6717], ["Zn", 0.7008, 0.0927, 0.693], ["O", 0.4933, 0.4844, 0.6126], ["O", 0.8495, 0.7801, 0.7167], ["O", 0.4371, 0.4857, 0.8628], ["O", 0.0835, 0.8759, 0.8515], ["Zn", 0.9155, 0.7391, 0.7525], ["Zn", 0.0113, 0.1678, 0.9418], ["Ti", 0.239, 0.9191, 0.7361], ["Ti", 0.68, 0.3889, 0.6847], ["Ti", 0.2526, 0.3884, 0.8539], ["O", 0.4992, 0.0257, 0.6168], ["O", 0.1375, 0.7972, 0.712], ["O", 0.3362, 0.1968, 0.6142], ["Ti", 0.837, 0.986, 0.6385], ["O", 0.8619, 0.9383, 0.8163], ["O", 0.9944, 0.492, 0.615], ["O", 0.3917, 0.5818, 0.715], ["O", 0.8988, 0.8836, 0.66], ["O", 0.9974, 0.6807, 0.6582], ["Ti", 0.4852, 0.152, 0.9394], ["O", 0.143, 0.1109, 0.915], ["O", 0.4705, 0.4809, 0.9633], ["O", 0.2483, 0.0016, 0.6669], ["O", 0.0123, 0.8259, 0.7982], ["O", 0.6791, 0.8235, 0.6179], ["O", 0.3636, 0.6847, 0.9592], ["Ti", 0.8405, 0.9295, 0.7301], ["Ti", 0.1437, 0.4657, 0.9105], ["Zn", 0.0104, 0.3292, 0.6318], ["O", 0.656, 0.8506, 0.9626], ["O", 0.9696, 0.1506, 0.6591], ["O", 0.1644, 0.1173, 0.8028], ["Zn", 0.3982, 0.1429, 0.691], ["O", 0.5873, 0.1855, 0.6857], ["Zn", 0.9939, 0.8275, 0.6294], ["O", 0.1681, 0.8668, 0.6134], ["Zn", 0.3925, 0.6258, 0.806], ["O", 0.3191, 0.9899, 0.9256], ["O", 0.517, 0.8461, 0.8014], ["Zn", 0.519, 0.661, 0.9424], ["O", 0.6407, 0.0635, 0.8569], ["O", 0.9844, 0.3114, 0.9212], ["O", 0.1845, 0.348, 0.6137], ["O", 0.7154, 0.5458, 0.6611], ["O", 0.0937, 0.4768, 0.7447], ["O", 0.5619, 0.6215, 0.812], ["O", 0.6824, 0.0062, 0.6556], ["Zn", 0.5089, 0.9699, 0.8289], ["Zn", 0.3064, 0.3201, 0.7958], ["Zn", 0.3206, 0.1396, 0.8286], ["O", 0.6389, 0.647, 0.9153], ["Zn", 0.7516, 0.9992, 0.8738], ["O", 0.3316, 0.1671, 0.9625], ["Ti", 0.2611, 0.4813, 0.7427], ["O", 0.5068, 0.0003, 0.9613], ["O", 0.8006, 0.8362, 0.7648], ["O", 0.3145, 0.6247, 0.7699], ["Zn", 0.6854, 0.1811, 0.6334], ["Zn", 0.1898, 0.7947, 0.6733], ["O", 0.1406, 0.8137, 0.9618], ["O", 0.7895, 0.4724, 0.7124], ["Zn", 0.6861, 0.8094, 0.7982], ["O", 0.2286, 0.8208, 0.7707], ["Ti", 0.9962, 0.9855, 0.7892], ["Ti", 0.0328, 0.2716, 0.6884], ["Zn", 0.3999, 0.2877, 0.8834], ["Zn", 0.4995, 0.863, 0.6378], ["Zn", 0.4302, 0.8489, 0.7677], ["Ti", 0.861, 0.5115, 0.6356], ["O", 0.9817, 0.0953, 0.758], ["O", 0.8232, 0.1463, 0.9617], ["O", 0.4134, 0.9067, 0.732], ["O", 0.7511, 0.615, 0.8455], ["Zn", 0.0854, 0.0247, 0.8779], ["Zn", 0.2845, 0.7894, 0.9408], ["Zn", 0.8704, 0.709, 0.683], ["Zn", 0.6523, 0.632, 0.6318], ["O", 0.3621, 0.7781, 0.6714]]}, "definitions": "The barrier for holes is the channel's valence edge less the insulator's, and that for electrons is the insulator's conduction edge less the channel's. By our own rule, the glass's valence edge passes over one filled level for every 20 anions, which in oxides usually puts it 0.2 to 0.7 eV under the highest, and with nitrogen can put it further. Its conduction edge passes over up to as many empty levels that are spread over fewer than ten atoms.", "run_times": ["r²SCAN and HSE06 on the channel's crystal (4 atoms): 11 s on 16 vCPUs (Intel Xeon).", "melt, quench and vibrations of the glass with PET-MAD, 6 runs (120 atoms): 2,623 to 2,769 s each on 4 vCPUs (AMD EPYC).", "r²SCAN relaxation of the glass in the DFT code, 6 runs (120 atoms): 228 to 1,535 s each on 16 vCPUs (AMD EPYC, Intel Xeon).", "levels of the glass in the DFT code, once with HSE06 and twice with dielectric-dependent PBE0, 6 runs (120 atoms): 412 to 1,030 s each on 16 vCPUs (AMD EPYC, Intel Xeon).", "melt and quench of the insulator on the channel with PET-MAD, 10 runs (304 atoms): 596 to 3,582 s each on 16 vCPUs (AMD EPYC, Intel Xeon).", "r²SCAN relaxation of the stack in the DFT code, 10 runs (394 atoms): 591 to 1,697 s each on 16 vCPUs (Intel Xeon)."]}